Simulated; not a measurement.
{"material": "amorphous Ta₀.₈Al₀.₂O₂.₃ on GaN", "family": "amorphous insulators on GaN and silicon carbide", "design": {"channel": "GaN", "host": "Ta", "guest": "Al", "share": 0.2, "nitrogen": 0}, "what": "one cell of amorphous Ta₀.₈Al₀.₂O₂.₃", "formula": "Al6Ta24O69", "method": "Quenched from the melt with the learned potential PET-MAD, which also gave the vibrations, and relaxed with its cell in r²SCAN (our DFT code). The gap with vibrations is from one snapshot, so its difference from the gap at rest is noisy. A gap is at Γ. It passes over one filled level for every 20 anions, and up to as many empty ones that are spread over fewer than ten atoms. The optical permittivity is from r²SCAN in VASP.", "check_against_measurements": {"summary": "Barriers for holes were compared with 18 photoemission values from three groups, mostly of simple oxides on GaN. A change of insulator within one group's values was 0.63 eV off, against 1.03 eV for predicting no change, but among the metal oxides alone it was hardly better than predicting no change. Barriers for electrons failed the same check (1.6 eV off, no better than no change), and oxynitrides, the interface's own dipole and the other properties are unchecked.", "properties": {"barrier for holes": {"bar": "missed, with an error in a change of 0.63 eV, where 0.5 was allowed and predicting no change gives 1.03", "least_change_taken_as_resolved": "0.65 eV"}}, "failed": {"barrier for electrons": "an error in a change of 1.63 eV, against a bar of 0.50 and 1.60 for predicting no change"}}, "known_limit": "Against 12 measured cases on GaN and SiC, ten of this method's conduction edges were within about 0.8 eV, as often high as low. MgO's was about 3 eV too low, and that of an oxide of Al and Ti 1.5 eV too high. So a change in the barrier for electrons between insulators was no better than predicting none.", "caveats": ["By our own rule, a cell is partly crystallised if its cations' strongest Bragg peak is over half a perfect crystal's. Glassy ones have 0.15 to 0.4 of it, and some lie between.", "The hybrid's gaps of these glasses can miss those of real films by about 2 eV either way. Silica's is 9.9 eV against a measured 8.9 (Afanas'ev and Stesmans, 2000), and MgO's barriers on GaN are 2.3 eV for holes and 0.1 for electrons, against a measured 1.2 and 2.8 (Supardan and colleagues, 2019)."], "quench_ps": 14.1, "partly_crystallised": false, "density_g_cm3": 6.242, "optical_permittivity_zz": 3.685, "gap_ev": {"r2scan": 4.194, "hse06": 5.278, "dielectric_dependent_pbe0": 6.249, "dielectric_dependent_pbe0_with_vibrations": 5.93}, "cations": {"Al": {"anions_around": 4.167, "median_bond_angstrom": 1.774}, "Ta": {"anions_around": 5.417, "median_bond_angstrom": 1.955}}, "largest_force_left_ev_angstrom": 0.035, "structure_from_learned_potential": {"lattice_angstrom": [[11.423, 0.0, 0.0], [0.0, 11.423, 0.0], [0.0, 0.0, 11.423]], "sites_fractional": [["Al", 0.0725, 0.3968, 0.9404], ["O", 0.9925, 0.1476, 0.518], ["O", 0.9697, 0.9209, 0.3819], ["O", 0.2146, 0.3847, 0.8827], ["Ta", 0.2828, 0.7591, 0.2586], ["Ta", 0.5606, 0.6983, 0.8845], ["Ta", 0.3505, 0.3279, 0.4915], ["Ta", 0.1813, 0.5941, 0.4928], ["O", 0.0182, 0.5348, 0.8964], ["O", 0.6117, 0.0645, 0.8476], ["O", 0.3576, 0.2763, 0.3139], ["Ta", 0.3391, 0.2892, 0.8393], ["O", 0.5212, 0.0559, 0.6308], ["O", 0.6311, 0.8197, 0.9637], ["O", 0.3101, 0.115, 0.1945], ["Ta", 0.6779, 0.3174, 0.5408], ["Ta", 0.6439, 0.1182, 0.995], ["O", 0.1902, 0.8317, 0.7769], ["Al", 0.9625, 0.7518, 0.6431], ["O", 0.3105, 0.4795, 0.4522], ["O", 0.9464, 0.7684, 0.7973], ["O", 0.8913, 0.3273, 0.6099], ["O", 0.9721, 0.906, 0.6203], ["O", 0.26, 0.7253, 0.4191], ["O", 0.4022, 0.4096, 0.1247], ["Al", 0.2644, 0.1462, 0.3451], ["O", 0.1364, 0.8235, 0.2323], ["O", 0.1812, 0.2607, 0.4462], ["Ta", 0.7607, 0.8477, 0.0827], ["Ta", 0.6735, 0.0805, 0.6804], ["Al", 0.3667, 0.0015, 0.1017], ["O", 0.8395, 0.9281, 0.9294], ["O", 0.4829, 0.3663, 0.8438], ["O", 0.0328, 0.3766, 0.1024], ["Ta", 0.3514, 0.0465, 0.6254], ["Ta", 0.8978, 0.9541, 0.7862], ["O", 0.1145, 0.9921, 0.0748], ["Ta", 0.4416, 0.5633, 0.163], ["O", 0.8414, 0.5167, 0.2432], ["O", 0.5988, 0.7222, 0.7164], ["Ta", 0.4286, 0.243, 0.1507], ["O", 0.5929, 0.5353, 0.2543], ["O", 0.2833, 0.6214, 0.6342], ["O", 0.0747, 0.6885, 0.5699], ["O", 0.712, 0.1522, 0.5304], ["O", 0.7518, 0.2364, 0.9298], ["Ta", 0.7018, 0.3894, 0.2303], ["O", 0.1567, 0.0329, 0.3593], ["O", 0.0907, 0.5689, 0.3443], ["O", 0.3464, 0.2281, 0.9922], ["O", 0.493, 0.6367, 0.0338], ["O", 0.7499, 0.9347, 0.6904], ["Ta", 0.9988, 0.512, 0.2211], ["O", 0.7186, 0.0118, 0.096], ["O", 0.6352, 0.6927, 0.453], ["Ta", 0.1589, 0.93, 0.9317], ["Ta", 0.3143, 0.759, 0.7132], ["O", 0.325, 0.1304, 0.7636], ["O", 0.0197, 0.6226, 0.1095], ["O", 0.6192, 0.5498, 0.8678], ["O", 0.3253, 0.3249, 0.6511], ["O", 0.3537, 0.1307, 0.4818], ["O", 0.3663, 0.8823, 0.1945], ["O", 0.1943, 0.9977, 0.5895], ["O", 0.5739, 0.2858, 0.2353], ["O", 0.8273, 0.7057, 0.0059], ["Ta", 0.0538, 0.0001, 0.4995], ["O", 0.9922, 0.1206, 0.2145], ["Ta", 0.6444, 0.3872, 0.9175], ["Al", 0.6069, 0.6857, 0.3041], ["O", 0.3162, 0.9617, 0.9613], ["Ta", 0.6814, 0.6427, 0.5983], ["O", 0.4006, 0.7229, 0.8461], ["Ta", 0.8588, 0.2881, 0.7743], ["O", 0.4536, 0.6921, 0.2825], ["O", 0.4998, 0.0817, 0.093], ["O", 0.5623, 0.2649, 0.0192], ["Ta", 0.0327, 0.9605, 0.226], ["O", 0.6771, 0.4457, 0.0644], ["O", 0.0509, 0.0108, 0.8331], ["Ta", 0.0249, 0.315, 0.4854], ["O", 0.2821, 0.6198, 0.1666], ["O", 0.8359, 0.678, 0.6033], ["O", 0.0905, 0.4485, 0.5461], ["O", 0.7408, 0.3674, 0.3975], ["O", 0.6708, 0.4816, 0.6045], ["O", 0.9083, 0.8793, 0.1555], ["O", 0.1077, 0.7802, 0.9775], ["Al", 0.958, 0.2621, 0.1897], ["O", 0.9955, 0.2918, 0.8592], ["O", 0.9886, 0.3448, 0.326], ["Ta", 0.978, 0.6812, 0.9494], ["O", 0.7902, 0.4245, 0.832], ["O", 0.8101, 0.2826, 0.1721], ["O", 0.8485, 0.1158, 0.7529], ["O", 0.3865, 0.8783, 0.6295], ["O", 0.6787, 0.2616, 0.7126], ["O", 0.52, 0.3202, 0.5033], ["O", 0.6844, 0.7761, 0.2084]]}, "structure_after_r2scan": {"lattice_angstrom": [[11.638, -0.163, 0.085], [-0.163, 11.578, 0.027], [0.085, 0.027, 11.075]], "sites_fractional": [["Al", 0.0738, 0.4032, 0.9437], ["O", 0.0085, 0.1437, 0.5336], ["O", 0.9779, 0.9191, 0.3866], ["O", 0.2144, 0.3885, 0.8863], ["Ta", 0.2799, 0.7607, 0.2546], ["Ta", 0.5607, 0.6937, 0.8838], ["Ta", 0.3412, 0.3365, 0.483], ["Ta", 0.1808, 0.592, 0.5002], ["O", 0.0205, 0.5379, 0.8991], ["O", 0.6221, 0.0585, 0.8515], ["O", 0.3592, 0.2775, 0.3081], ["Ta", 0.3354, 0.2986, 0.831], ["O", 0.5243, 0.057, 0.635], ["O", 0.6397, 0.8103, 0.9596], ["O", 0.3152, 0.1115, 0.1918], ["Ta", 0.6598, 0.3193, 0.5413], ["Ta", 0.6479, 0.1208, 0.9988], ["O", 0.1946, 0.8271, 0.7786], ["Al", 0.96, 0.7462, 0.6461], ["O", 0.3122, 0.4862, 0.44], ["O", 0.9444, 0.7693, 0.8024], ["O", 0.9043, 0.3231, 0.6153], ["O", 0.9751, 0.8981, 0.6209], ["O", 0.2521, 0.7255, 0.4201], ["O", 0.4009, 0.4084, 0.1223], ["Al", 0.2673, 0.1469, 0.3425], ["O", 0.1415, 0.8316, 0.2296], ["O", 0.1858, 0.2596, 0.4393], ["Ta", 0.7617, 0.8489, 0.0846], ["Ta", 0.6775, 0.0804, 0.6784], ["Al", 0.3697, 0.0001, 0.0981], ["O", 0.8395, 0.9281, 0.9285], ["O", 0.4772, 0.3759, 0.8321], ["O", 0.0313, 0.3791, 0.1086], ["Ta", 0.3583, 0.0463, 0.6237], ["Ta", 0.8978, 0.9565, 0.7806], ["O", 0.1155, 0.0011, 0.0713], ["Ta", 0.433, 0.5599, 0.167], ["O", 0.8386, 0.5151, 0.2454], ["O", 0.5882, 0.721, 0.7089], ["Ta", 0.4283, 0.2437, 0.1406], ["O", 0.586, 0.5327, 0.251], ["O", 0.2859, 0.6228, 0.6374], ["O", 0.0706, 0.6747, 0.5812], ["O", 0.7088, 0.1602, 0.5278], ["O", 0.7568, 0.2378, 0.9341], ["Ta", 0.7004, 0.3931, 0.2228], ["O", 0.1573, 0.0373, 0.3568], ["O", 0.0873, 0.5636, 0.3523], ["O", 0.3438, 0.2299, 0.9877], ["O", 0.4957, 0.6263, 0.0335], ["O", 0.7538, 0.939, 0.6802], ["Ta", 0.9944, 0.5098, 0.227], ["O", 0.7143, 0.0085, 0.0992], ["O", 0.6374, 0.6817, 0.4527], ["Ta", 0.1574, 0.9335, 0.9262], ["Ta", 0.3203, 0.76, 0.7172], ["O", 0.3272, 0.1376, 0.7584], ["O", 0.0217, 0.623, 0.1172], ["O", 0.6253, 0.5507, 0.8568], ["O", 0.3127, 0.3329, 0.6486], ["O", 0.3548, 0.1285, 0.4783], ["O", 0.3719, 0.8805, 0.1919], ["O", 0.202, 0.9889, 0.5915], ["O", 0.5749, 0.2859, 0.2223], ["O", 0.8331, 0.7073, 0.0165], ["Ta", 0.0646, 0.9989, 0.5049], ["O", 0.9884, 0.1215, 0.2169], ["Ta", 0.6429, 0.3867, 0.9012], ["Al", 0.5994, 0.6807, 0.3028], ["O", 0.3133, 0.963, 0.9564], ["Ta", 0.6798, 0.6362, 0.6022], ["O", 0.4035, 0.7288, 0.8548], ["Ta", 0.862, 0.2865, 0.7829], ["O", 0.4484, 0.6886, 0.287], ["O", 0.4999, 0.0835, 0.0886], ["O", 0.5589, 0.2636, 0.9996], ["Ta", 0.0336, 0.9647, 0.2254], ["O", 0.6799, 0.4411, 0.0537], ["O", 0.0513, 0.0105, 0.8247], ["Ta", 0.0305, 0.3099, 0.4954], ["O", 0.2797, 0.623, 0.1613], ["O", 0.8313, 0.6775, 0.6093], ["O", 0.1051, 0.4395, 0.5549], ["O", 0.727, 0.3711, 0.3981], ["O", 0.6651, 0.4759, 0.6108], ["O", 0.9066, 0.8857, 0.1593], ["O", 0.1008, 0.7891, 0.9839], ["Al", 0.953, 0.2613, 0.1968], ["O", 0.996, 0.2951, 0.8676], ["O", 0.9827, 0.3415, 0.3368], ["Ta", 0.979, 0.6823, 0.9539], ["O", 0.7939, 0.4246, 0.8253], ["O", 0.809, 0.2849, 0.1765], ["O", 0.8481, 0.1166, 0.7537], ["O", 0.39, 0.8795, 0.6287], ["O", 0.6767, 0.2623, 0.7192], ["O", 0.5067, 0.3197, 0.5042], ["O", 0.6801, 0.7751, 0.2101]]}, "run_times": ["r²SCAN and HSE06 on the channel's crystal in our DFT code (4 atoms): 11 s on 16 vCPUs (Intel Xeon).", "melt, quench and vibrations of the glass with PET-MAD, 6 runs (99 atoms): 953 to 1,958 s each on 4 vCPUs (AMD EPYC, Intel Xeon).", "r²SCAN relaxation of the glass in our DFT code, 6 runs (99 atoms): 158 to 726 s each on 16 vCPUs (AMD EPYC, Intel Xeon).", "levels of the glass in our DFT code, once with HSE06 and twice with dielectric-dependent PBE0, 6 runs (99 atoms): 234 to 569 s each on 16 vCPUs (AMD EPYC, Intel Xeon).", "melt and quench of the insulator on the channel with PET-MAD, 10 runs (276 atoms): 786 to 1,483 s each on 16 vCPUs (AMD EPYC, Intel Xeon).", "r²SCAN relaxation of the stack in our DFT code, 10 runs (366 atoms): 371 to 963 s each on 16 vCPUs (AMD EPYC, Intel Xeon)."]}